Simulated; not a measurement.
{"material": "amorphous SiO₂/largely crystalline HfO₂ with an oxide layer of 75% Zr and 25% Nb", "family": "dipole layers between amorphous silica and largely crystalline hafnia", "design": {"dopant": "Nb", "codopant": "Zr", "share": 75}, "added_cations_1e14_per_cm2": {"Nb": 1.81, "Zr": 5.44}, "method": "Learned potentials made this structure. NEP89 quenched the two films, and PET-MAD relaxed them, and then, with every mass set to 25 u, melted the middle of the stack at 5000 K, held it at 3200 K for 4.5 ps, cooled it to 1400 K in 9 ps and then to 100 K, and relaxed it. r²SCAN at 500 eV (PAW, Γ point, dipole correction) then relaxed it for up to 12 steps, towards 0.12 eV/Å. Atoms tagged 0 stayed where the potentials put them, and those tagged 2 moved as one body. The undoped stacks' and crystalline oxides' values were calculated beforehand in the DFT code, with the same PAW files. A threshold shift is the vacuum step of a blank, which is the same stack with a layer of HfO₂, less this stack's.", "check_against_measurements": "This method missed its check: for six elements, differences between mean shifts were 0.32 V off, where 0.25 was allowed and predicting no change gives 0.44. That supports a large change's direction, and not its size. The other quantities are unchecked. No measured shift was compared for Nb. No measured shift was compared for Zr.", "limits": "There is no silicon channel, gate metal or fixed charge, and the layer was put at the interface by hand. The potentials have no explicit long-range electrostatics. PET-MAD's energies favour large dipoles more than r²SCAN's do, so it probably exaggerates differences between layers. The slab's free faces can set its gap. The melt's height is fixed by an assumed volume for each oxide, which the added thickness mostly repeats.", "note": "This is one small glass. Its step scatters from glass to glass by 0.6 to 1.2 V, depending on the layer, so only the mean of many is a prediction. A state's shares are as the DFT code divides it among the atoms, and another division would give other shares.", "zero_of_the_shifts": "The blank only adds HfO₂ to HfO₂, which should shift nothing, yet its vacuum step lies 0.26 ± 0.05 V from that of the stack with no layer, for an unknown cause. So the zero of these shifts is unsure by about that much, and those from the blank were mostly more negative than the measured ones. This layer's mean shift is negative from the blank and positive from the stack with no layer, so the calculation doesn't show which way it moves a threshold.", "threshold_shift_of_all_cells_V": {"mean": -0.087, "standard_error": 0.065, "cells": 128, "mean_from_the_stack_with_no_layer": 0.178}, "r2SCAN": {"vacuum_step_hafnia_less_silica_eV": -1.223, "slab_gap_eV": 3.248, "highest_filled_state_shares": {"O": 0.95, "Si": 0.01, "Hf": 0.04, "Zr": 0.0, "Nb": 0.0}, "lowest_empty_state_shares": {"O": 0.32, "Si": 0.0, "Hf": 0.06, "Zr": 0.03, "Nb": 0.59}, "threshold_shift_V": -0.78, "largest_force_left_eV_per_angstrom": 0.118, "dopants": {"Nb": {"effective_coordination_number": 4.64, "oxygen_bond_angstrom": 1.926, "share_of_its_oxygens_on_Si": 0.27, "share_of_its_oxygens_on_Hf": 0.64}, "Zr": {"effective_coordination_number": 5.07, "oxygen_bond_angstrom": 2.084, "share_of_its_oxygens_on_Si": 0.37, "share_of_its_oxygens_on_Hf": 0.56}}, "Si_O_Si_bridges": 41, "oxygens_on_one_Si": 14, "O_O_bonds": 0}, "structure_from_the_learned_potentials": {"cell_angstrom": [10.5, 10.5, 30.0], "elements": "O O Si O Si Si Si O O O O Si O O O O O O O Si O Si O Si O Si Si O O Si O Si O O O O O Si O O Si O Si Si O O Si O O O O Si Si O O O Si O Si O O O O O O O O Si O Si Si O Hf O O Hf O Hf O O Hf O Hf O O O O O Hf Hf O O Hf O O O O Hf O O Hf O O O O O O O Hf Hf O O O O Hf O Hf O Hf Hf O O Hf Hf Hf O O Hf O O Hf O Hf O O O O Hf O Hf O O O O O O Zr Zr Nb O O O O O O Zr Zr O Zr O Nb O O O O O Zr O O", "tags": "0111000110110110100101010110110110111100010001011111101100011000100111012211111112222121122112112121121111221221212222211222112122222111221121211111111111111111111111111", "positions_angstrom": [[1.367, 3.552, 9.276], [0.846, 5.093, 11.578], [7.034, 4.652, 9.764], [4.596, 3.977, 13.721], [2.68, 0.043, 7.48], [1.785, 3.06, 7.779], [7.221, 2.867, 6.164], [4.326, 9.115, 13.546], [8.899, 9.049, 11.173], [1.906, 1.447, 7.712], [6.619, 7.935, 11.188], [0.857, 7.835, 13.962], [5.672, 4.278, 8.867], [10.177, 8.99, 14.056], [4.601, 6.745, 12.433], [3.459, 10.0, 8.826], [9.166, 2.712, 16.653], [0.466, 3.497, 6.854], [2.461, 7.602, 8.806], [2.358, 1.248, 14.944], [6.526, 1.433, 5.763], [0.425, 7.776, 20.547], [8.234, 2.994, 7.516], [7.339, 9.327, 10.804], [9.153, 5.465, 6.786], [6.187, 6.623, 12.06], [6.383, 1.199, 12.636], [6.089, 9.77, 6.997], [6.602, 0.012, 11.574], [3.678, 8.098, 12.497], [8.081, 5.749, 9.105], [10.067, 10.058, 10.659], [10.422, 2.792, 11.324], [5.876, 3.805, 6.377], [1.642, 10.462, 14.301], [0.396, 10.48, 12.001], [6.452, 5.322, 11.128], [1.274, 3.644, 10.901], [10.291, 7.312, 8.1], [7.688, 7.738, 7.575], [4.943, 3.433, 7.688], [6.256, 0.639, 14.126], [8.811, 6.591, 7.907], [9.366, 3.856, 6.634], [3.839, 0.305, 6.333], [3.668, 8.59, 10.956], [5.399, 0.698, 6.729], [2.768, 3.318, 11.514], [9.673, 4.152, 13.501], [7.888, 2.074, 12.441], [1.439, 7.496, 15.425], [0.341, 5.162, 13.118], [8.874, 2.317, 11.039], [5.242, 8.067, 8.787], [7.959, 3.365, 10.208], [0.999, 10.019, 17.093], [3.756, 8.474, 9.358], [8.5, 3.417, 5.245], [6.584, 8.789, 8.164], [5.025, 1.995, 12.173], [1.629, 5.037, 14.092], [1.533, 9.385, 7.184], [3.312, 3.668, 7.477], [7.314, 9.8, 9.213], [3.778, 8.733, 16.368], [0.505, 9.265, 9.577], [5.182, 1.82, 7.92], [0.176, 0.005, 13.604], [9.218, 0.913, 10.249], [3.808, 2.94, 12.768], [1.046, 8.33, 8.363], [9.823, 1.178, 14.277], [8.51, 9.657, 23.221], [5.012, 0.593, 24.748], [8.41, 0.427, 16.579], [3.202, 2.301, 17.392], [7.431, 6.212, 19.336], [1.654, 5.486, 19.314], [8.786, 1.731, 20.85], [6.781, 1.143, 19.204], [10.002, 0.213, 20.367], [10.257, 5.525, 22.939], [1.505, 4.406, 23.225], [3.26, 0.269, 22.936], [3.258, 5.516, 22.93], [2.14, 6.116, 17.35], [10.26, 0.274, 22.928], [6.945, 8.545, 15.552], [7.028, 1.942, 17.323], [6.76, 6.992, 24.321], [1.508, 0.591, 24.749], [3.625, 6.055, 19.451], [5.072, 10.475, 19.436], [1.505, 3.033, 24.699], [1.181, 1.545, 20.884], [2.649, 3.551, 18.903], [5.004, 3.035, 24.703], [5.551, 5.42, 19.329], [3.257, 2.991, 22.743], [1.438, 1.908, 16.184], [6.864, 2.636, 20.64], [8.507, 5.845, 24.755], [6.672, 8.88, 19.12], [1.487, 4.154, 21.03], [0.966, 9.312, 20.876], [4.91, 1.586, 20.793], [10.258, 8.248, 22.742], [6.758, 8.246, 22.738], [7.445, 7.842, 20.675], [10.259, 6.995, 24.327], [5.009, 5.843, 24.744], [4.885, 9.42, 21.13], [10.26, 2.998, 22.741], [8.47, 9.594, 21.153], [3.26, 6.99, 24.318], [3.259, 8.242, 22.734], [10.26, 1.741, 24.323], [6.76, 0.274, 22.931], [6.76, 1.739, 24.326], [2.946, 2.393, 20.628], [5.348, 4.113, 20.803], [8.51, 0.591, 24.749], [1.509, 9.656, 23.22], [3.259, 1.74, 24.327], [10.122, 3.274, 20.537], [7.386, 3.541, 18.716], [8.508, 8.287, 24.695], [3.675, 7.731, 20.705], [5.008, 8.284, 24.692], [8.511, 3.033, 24.697], [5.008, 4.402, 23.224], [6.76, 5.521, 22.933], [8.509, 4.408, 23.227], [10.415, 1.808, 18.8], [3.349, 1.044, 18.925], [8.437, 4.169, 21.149], [1.511, 8.285, 24.693], [5.01, 9.656, 23.22], [5.52, 6.918, 20.758], [7.719, 9.178, 17.447], [1.511, 5.844, 24.75], [7.086, 6.555, 13.425], [6.754, 2.994, 22.746], [9.394, 9.986, 18.568], [4.326, 6.175, 15.277], [3.716, 0.923, 15.762], [5.292, 4.279, 15.671], [8.392, 5.278, 17.838], [10.217, 0.916, 17.209], [3.477, 8.846, 19.059], [3.26, 4.003, 16.144], [6.864, 2.966, 15.384], [10.201, 4.717, 18.931], [2.69, 2.207, 13.716], [5.956, 0.013, 17.168], [8.749, 2.894, 14.689], [5.156, 9.749, 15.288], [10.236, 6.654, 13.562], [8.263, 7.028, 14.949], [8.627, 7.351, 17.063], [2.621, 5.731, 15.577], [0.881, 7.506, 18.936], [1.659, 6.786, 21.055], [2.072, 7.837, 12.898], [5.146, 2.766, 17.258], [6.096, 5.327, 17.284], [2.191, 8.427, 17.446], [9.399, 7.277, 20.53], [8.401, 5.206, 15.703]]}, "structure_after_r2SCAN": {"cell_angstrom": [10.5, 10.5, 30.0], "elements": "O O Si O Si Si Si O O O O Si O O O O O O O Si O Si O Si O Si Si O O Si O Si O O O O O Si O O Si O Si Si O O Si O O O O Si Si O O O Si O Si O O O O O O O O Si O Si Si O Hf O O Hf O Hf O O Hf O Hf O O O O O Hf Hf O O Hf O O O O Hf O O Hf O O O O O O O Hf Hf O O O O Hf O Hf O Hf Hf O O Hf Hf Hf O O Hf O O Hf O Hf O O O O Hf O Hf O O O O O O Zr Zr Nb O O O O O O Zr Zr O Zr O Nb O O O O O Zr O O", "tags": "0111000110110110100101010110110110111100010001011111101100011000100111012211111112222121122112112121121111221221212222211222112122222111221121211111111111111111111111111", "positions_angstrom": [[1.367, 3.552, 9.276], [0.999, 5.152, 11.458], [7.068, 4.62, 9.744], [4.761, 4.062, 13.462], [2.68, 0.043, 7.48], [1.785, 3.06, 7.779], [7.221, 2.867, 6.164], [4.543, 9.086, 13.425], [8.961, 9.099, 11.165], [1.906, 1.447, 7.712], [6.747, 7.869, 11.205], [1.013, 7.902, 13.901], [5.672, 4.278, 8.867], [10.369, 9.088, 14.015], [4.657, 6.709, 12.291], [3.459, 10.0, 8.826], [9.385, 2.764, 16.543], [0.466, 3.497, 6.854], [2.461, 7.602, 8.806], [2.661, 1.183, 14.733], [6.526, 1.433, 5.763], [0.878, 7.698, 20.478], [8.234, 2.994, 7.516], [7.394, 9.291, 10.798], [9.153, 5.465, 6.786], [6.254, 6.546, 12.044], [6.561, 1.235, 12.564], [6.089, 9.77, 6.997], [6.694, -0.027, 11.584], [3.805, 8.086, 12.434], [8.081, 5.749, 9.105], [10.107, 10.106, 10.62], [10.555, 2.794, 11.328], [5.876, 3.805, 6.377], [1.909, 10.433, 14.069], [0.486, 10.544, 11.911], [6.505, 5.251, 11.117], [1.389, 3.66, 10.876], [10.291, 7.312, 8.1], [7.688, 7.738, 7.575], [4.943, 3.433, 7.688], [6.418, 0.721, 14.065], [8.811, 6.591, 7.907], [9.366, 3.856, 6.634], [3.839, 0.305, 6.333], [3.723, 8.649, 10.931], [5.399, 0.698, 6.729], [2.914, 3.343, 11.381], [9.545, 4.381, 13.1], [8.08, 2.042, 12.377], [1.592, 7.459, 15.326], [0.368, 5.249, 12.945], [9.004, 2.348, 10.982], [5.242, 8.067, 8.787], [8.051, 3.369, 10.163], [1.389, 9.999, 16.816], [3.756, 8.474, 9.358], [8.5, 3.417, 5.245], [6.584, 8.789, 8.164], [5.258, 2.047, 11.994], [1.502, 4.896, 14.042], [1.533, 9.385, 7.184], [3.312, 3.668, 7.477], [7.314, 9.8, 9.213], [4.105, 8.645, 16.188], [0.505, 9.265, 9.577], [5.182, 1.82, 7.92], [0.388, 0.078, 13.514], [9.316, 0.964, 10.15], [4.02, 2.963, 12.568], [1.046, 8.33, 8.363], [10.18, 1.317, 14.241], [9.079, 9.579, 22.9], [5.581, 0.514, 24.427], [8.748, 0.427, 16.277], [3.552, 2.252, 17.145], [7.923, 6.17, 18.956], [2.152, 5.469, 19.119], [9.306, 1.643, 20.528], [7.287, 1.15, 18.869], [10.517, 0.132, 20.022], [10.826, 5.446, 22.618], [2.074, 4.327, 22.904], [3.829, 0.191, 22.615], [3.827, 5.438, 22.609], [2.485, 6.088, 17.154], [10.829, 0.196, 22.607], [7.259, 8.539, 15.316], [7.342, 1.926, 17.002], [7.328, 6.914, 24.0], [2.076, 0.513, 24.428], [4.106, 6.004, 19.17], [5.565, 10.42, 19.14], [2.074, 2.955, 24.378], [1.697, 1.486, 20.546], [3.149, 3.517, 18.661], [5.573, 2.956, 24.382], [6.051, 5.348, 18.99], [3.826, 2.912, 22.422], [1.76, 1.896, 15.951], [7.369, 2.597, 20.335], [9.076, 5.766, 24.434], [7.157, 8.846, 18.834], [2.015, 4.086, 20.758], [1.476, 9.259, 20.624], [5.452, 1.512, 20.502], [10.827, 8.169, 22.421], [7.327, 8.168, 22.417], [7.942, 7.756, 20.359], [10.828, 6.916, 24.006], [5.578, 5.765, 24.423], [5.453, 9.331, 20.824], [10.829, 2.92, 22.42], [9.031, 9.493, 20.826], [3.828, 6.911, 23.997], [3.828, 8.164, 22.413], [10.829, 1.663, 24.002], [7.329, 0.195, 22.61], [7.329, 1.661, 24.005], [3.486, 2.332, 20.336], [5.842, 4.059, 20.534], [9.079, 0.513, 24.428], [2.078, 9.578, 22.899], [3.828, 1.661, 24.006], [10.68, 3.158, 20.255], [7.632, 3.632, 18.411], [9.077, 8.208, 24.374], [4.202, 7.673, 20.406], [5.577, 8.206, 24.371], [9.08, 2.955, 24.376], [5.577, 4.323, 22.903], [7.329, 5.442, 22.612], [9.078, 4.33, 22.906], [10.898, 1.762, 18.468], [3.833, 1.006, 18.667], [8.986, 4.082, 20.807], [2.08, 8.206, 24.372], [5.579, 9.577, 22.899], [6.041, 6.836, 20.431], [8.132, 9.16, 17.151], [2.08, 5.765, 24.429], [7.092, 6.388, 13.442], [7.323, 2.916, 22.425], [9.813, 9.954, 18.234], [4.372, 6.193, 14.956], [3.988, 0.819, 15.565], [5.515, 4.35, 15.394], [8.986, 5.099, 17.635], [10.577, 0.888, 16.886], [3.923, 8.826, 18.82], [3.495, 3.96, 15.909], [7.169, 3.095, 15.072], [10.725, 4.613, 18.636], [2.984, 2.158, 13.528], [6.298, -0.017, 16.96], [9.031, 3.104, 14.524], [5.438, 9.69, 15.13], [10.364, 6.774, 13.408], [8.488, 6.957, 14.778], [9.018, 7.341, 16.741], [2.746, 5.632, 15.364], [1.314, 7.455, 18.809], [2.171, 6.72, 20.878], [2.216, 7.826, 12.836], [5.469, 2.743, 16.899], [6.278, 5.415, 16.906], [2.524, 8.382, 17.27], [9.869, 7.109, 20.365], [8.929, 5.119, 15.541]]}, "run_times": ["melt and quench of 2 cells with the learned potential PET-MAD, 64 runs (169 atoms): 2,537 to 5,374 s each on 4 vCPUs (AMD EPYC, Intel Xeon).", "r²SCAN relaxation, 128 runs (169 atoms): 93 to 1,081 s each on 16 vCPUs (AMD EPYC, Intel Xeon).", "HSE06 single point, 4 runs (169 atoms): 486 to 819 s each on 16 vCPUs (AMD EPYC, Intel Xeon)."]}